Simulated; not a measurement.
{"formula": "Tl2W3MoO12", "space_group": "C2/m", "property": "relaxed structure and formation energy", "method": {"name": "r²SCAN+U (U = 3 eV on W and 2.7 eV on Mo)", "program": "dft", "known_error": "On oxides and halides with a U in our tests, it missed measured formation enthalpies by 0.03 eV per atom and volumes by 1% on average. Its competing phases and elements may have used any of our builds. Put on one zero, their energies agreed within 0.13 meV per atom in nine of ten, but about one magnetic run in fifty ended in another state."}, "notes": ["A learned potential took the relaxation's first steps, and DFT finished it. No distortion of lower symmetry was looked for, except any that an order of spins or orbitals brings, so the crystal may be unstable against one.", "The values with spin–orbit coupling rest on a further run, with no atom moved and the spins started along c. All the others leave it out.", "The hull is built from a list of measured and predicted phases of these elements, in the same method. Most of those were relaxed by a learned potential and then loosely by DFT, which in a few left the potential's cell as it was.", "The energies of the metals with a U, and of O₂, F₂ and Cl₂, each have a shift that is fitted to measured formation enthalpies.", "A label such as W1 counts that element's sites, in the structure's order.", "The formation energy is relative to hcp Tl, W's fitted energy, Mo's fitted energy and O₂'s fitted energy.", "Our list of phases has no other structure of this formula, so none was compared.", "The formation energy isn't corrected for spin–orbit coupling.", "The gap in r²SCAN+U may be too narrow, but a U on Mo or W can also open a gap in a crystal that is really a metal.", "r²SCAN+U can choose the wrong magnetic order, or give one to a crystal that really has none.", "With a U, an order of the d orbitals can distort a crystal far more than it really does."], "caution": "Some of these results are doubtful; see the notes after them.", "structure": {"cell": {"a": 12.65, "b": 7.276, "c": 7.35, "beta": 125.44}, "sites": [["Tl", "4i", 0.3346, 0, 0.1267], ["W", "2a", 0, 0, 0], ["W", "4f", 0.25, 0.25, 0.5], ["Mo", "2c", 0, 0, 0.5], ["O", "4i", 0.0687, 0, 0.8325], ["O", "4i", 0.3085, 0, 0.5573], ["O", "8j", 0.1255, 0.1837, 0.1934], ["O", "8j", 0.1302, 0.1914, 0.5654]], "relaxed_in": "r²SCAN+U (U = 3 eV on W and 2.7 eV on Mo)", "before_relaxation": {"source": "a calculated one from the Alexandria database", "space_group": "R-3m", "cell": {"a": 7.414, "c": 18.372}, "sites": [["Tl", "6c", 0, 0, 0.3434], ["W", "9d", 0.5, 0, 0.5], ["Mo", "3a", 0, 0, 0], ["O", "18h", 0.1223, 0.8777, 0.1872], ["O", "18h", 0.1285, 0.8715, 0.9339]]}}, "values": {"formation_energy_eV_per_atom": -1.982, "energy_above_hull_meV_per_atom": 29, "band_gap_eV": 0.93, "gap_is_direct": false, "least_direct_gap_eV": 1.3, "density_g_per_cm3": 7.52, "volume_Å3_per_atom": 15.31, "magnetic_order": "ferromagnetic", "kind_of_order_is_decided_in_this_method": false, "net_moment_μB_per_formula_unit": 2.0, "band_gap_with_spin_orbit_eV": 0.87, "dimensions_of_bonding": 3, "is_polar": false, "nearest_neighbours_Å": {"W–O": 1.87, "Mo–O": 1.99, "Tl–O": 2.75}, "neighbours": {"Tl": "5 O (1 at 2.75, 2 at 3.03 and 2 at 3.24 Å) [1 more O at 3.37 Å]", "W1 and W2": "6 O at 1.87 to 1.93 Å [WO₆ octahedron]", "Mo": "6 O (4 at 1.99 and 2 at 2.07 Å) [MoO₆ octahedron]", "O1 and O4": "1 W at 1.87 to 1.89 Å, 1 Mo at 1.99 to 2.07 Å (W–O–Mo 138 to 140°) and 1 Tl at 2.75 to 3.03 Å", "O2": "2 W at 1.92 Å (143° apart)", "O3": "2 W at 1.92 and 1.93 Å (144° apart) and 1 Tl at 3.24 Å"}, "shortest_distances_of_other_pairs_Å": {"W–W": 3.64, "W–Mo": 3.65, "Tl–W": 3.77}, "lowest_mixture_of_other_formulas": [{"formula": "Tl2W4O13", "space_group": "P1", "share_of_atoms": 0.528, "formation_energy_eV_per_atom": -2.048, "structure_is_by_analogy": true}, {"formula": "Tl2W2O7", "space_group": "P2_1/c", "share_of_atoms": 0.306, "formation_energy_eV_per_atom": -1.925, "structure_is_by_analogy": true}, {"formula": "MoO2", "space_group": "P4_2/mnm", "share_of_atoms": 0.167, "formation_energy_eV_per_atom": -2.052, "structure_is_from": "the Materials Project"}], "energy_above_that_mixture_meV_per_atom": 29}, "notes_on_the_results": {"notes": ["The crystal's relaxation began in space group R-3m with 18 atoms in the primitive cell, and didn't keep that symmetry.", "Through its 5 O, Tl shares a face with 1 W, edges with 2 W, and corners with 3 Mo. Through its 6 O, W1 shares faces with 2 Tl, and corners with 4 W (W–O–W 144°) and 2 Mo. Through its 6 O, W2 shares edges with 2 Tl, and corners with 4 W (W–O–W 143 to 144°) and 2 Mo. Through its 6 O, Mo shares corners with 6 Tl and 6 W.", "The magnetic order is undecided, since the lowest states are too close to rank with confidence.", "Occupations of the d shells' natural orbitals, out of 1 for each spin, with U = 2.7 eV on Mo and 3 eV on W: W1, majority 0.40, 0.39, 0.38, 0.33, 0.31 and minority 0.40, 0.38, 0.34, 0.33, 0.30; W2, majority 0.40, 0.38, 0.36, 0.33, 0.32 and minority 0.39, 0.38, 0.33 × 2, 0.31; Mo, majority 0.96, 0.95, 0.36, 0.32, 0.27 and minority 0.32, 0.31, 0.21, 0.16, 0.15.", "The electrons with a U may settle in several states, and this is the lowest that a search found in this cell. The orbitals with a U have less symmetry than the starting structure, and the atoms were free to follow.", "The band gap is indirect, from the zone-boundary point k = (1, 0, −0.5) to Γ. Both edges of the gap belong to the majority spin. The least direct gap within one spin lies at a point near k = (0.78, 0.39, −0.56). Here k is in the reciprocal axes of the conventional cell."]}, "run_times": {"relaxation_and_ground_state": ["The learned potential PET-MAD, first guess at the structure, which DFT may not use (18 atoms): 12 s on 4 vCPUs (Intel Xeon).", "r²SCAN+U single point, 12 runs: from 16 s (18 atoms, 50 k-points, spin-polarised) to 51 s (18 atoms, 48 k-points, spin-polarised) on 4 vCPUs (Intel Xeon), summing to 4.5 min.", "r²SCAN+U single point, 14 runs (spin-polarised): from 9 s (36 atoms, 16 k-points, light settings) to 81 s (72 atoms, 16 k-points, light settings) on 16 vCPUs, summing to 6.2 min.", "r²SCAN+U search for the lowest filling of the orbitals, 2 runs (18 atoms, 2×2×2 k-mesh, spin-polarised, light settings): 4.2 to 8.5 min each on 4 vCPUs (Intel Xeon).", "r²SCAN+U search for the lowest filling of the orbitals (72 atoms, 4 k-points, spin-polarised, light settings): 96 s on 16 vCPUs (Intel Xeon).", "r²SCAN+U relaxation, 11 runs (spin-polarised): from 7 s (18 atoms, 4×4×4 k-mesh, 7 steps) to 9.8 min (72 atoms, 64 k-points, 17 steps) on 16 vCPUs, summing to 24 min.", "r²SCAN+U single point (18 atoms, 3×3×3 k-mesh, light settings): 9 s on 4 vCPUs (Intel Xeon).", "r²SCAN+U single point with band energies, 3 runs (18 atoms, spin-polarised): from 7 s (48 k-points, bands at 18 k-points) to 41 s (5×5×5 k-mesh, bands at 144 k-points) on 16 vCPUs, summing to 76 s.", "r²SCAN+U+SOC single point with band energies (18 atoms, 48 k-points, bands at 18 k-points): 20 s on 16 vCPUs (AMD EPYC).", "Together these used 10 vCPU-hours."]}}